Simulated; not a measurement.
{"formula": "Ba4CoTi2O10", "space_group": "Cmce", "property": "electronic permittivity and Born charges", "method": {"name": "HSE06 perturbation theory, with the ions held, on the structure from r²SCAN+U (U = 2.3 eV on Co and 1.4 eV on Ti), in its magnetic order", "program": "dft", "known_error": "In our tests of HSE06 on 15 magnetic insulators, beside four in which it gave no value or didn't finish, the electronic permittivity was typically 6% from the measured one, and no crystal's mean error was much over 10%, except in two compounds of Eu, whose values were 20 and 51% too high."}, "notes": ["The indices and the reflectance, at normal incidence, hold well below the gap and above the vibrations, and the polarisability is by Clausius and Mossotti's relation. A single permittivity is a mean over directions, and the single index and the reflectance follow from the mean electronic permittivity. The principal indices are listed lowest first, and the birefringence is their spread.", "Tensors have x along a and y in the plane of a and b, and a Born tensor is that of the atom at its site's listed position, with a row for each direction of the field. An element's sites are numbered in the structure's order.", "The remaining notes are on the crystal's structure and ground state.", "In our tests on oxides, the gap in r²SCAN with a U missed measured ones by 0.5 eV on average, and was about as often too wide as too narrow.", "r²SCAN+U can choose the wrong magnetic order, or give one to a crystal that really has none."], "caution": "Some of these results are doubtful; see the notes after them.", "values": {"electronic_permittivity": 4.41, "refractive_index": 2.1, "principal_refractive_indices": [2.055, 2.107, 2.138], "birefringence": 0.083, "reflectance_below_the_gap": 0.126, "electronic_polarisability_Å3_per_formula_unit": 31.5, "electronic_permittivity_tensor": [[4.22, 0, 0], [0, 4.44, 0], [0, 0, 4.57]], "born_charges_e": [{"site": "Ba1", "mean": 2.87, "tensor": [[3.11, 0, 0], [0, 2.71, 0.12], [0, 0.16, 2.79]]}, {"site": "Ba2", "mean": 2.87, "tensor": [[2.72, 0, 0], [0, 3.49, 0.72], [0, 0.49, 2.41]]}, {"site": "Co", "mean": 2.74, "tensor": [[2.04, 0, 0], [0, 2.78, -0.3], [0, -0.66, 3.41]]}, {"site": "Ti", "mean": 5.09, "tensor": [[4.87, 0, 0], [0, 4.57, -0.72], [0, -0.72, 5.82]]}, {"site": "O1", "mean": -2.91, "tensor": [[-3.81, 0, 1.91], [0, -1.32, 0], [1.97, 0, -3.59]]}, {"site": "O2", "mean": -2.3, "tensor": [[-1.55, 0, 0], [0, -2.22, -0.2], [0, -0.18, -3.14]]}, {"site": "O3", "mean": -2.48, "tensor": [[-1.76, 0, 0], [0, -4.07, 0.26], [0, 0.23, -1.62]]}, {"site": "O4", "mean": -2.25, "tensor": [[-2.31, -0.4, -0.07], [-0.46, -2.27, 0.35], [-0.1, 0.6, -2.19]]}]}, "structure": {"cell": {"a": 5.768, "b": 13.309, "c": 12.911}, "sites": [["Ba", "8f", 0, 0.0343, 0.362], ["Ba", "8f", 0, 0.2373, 0.0996], ["Co", "4a", 0, 0, 0], ["Ti", "8f", 0, 0.1309, 0.8477], ["O", "8e", 0.25, 0.3798, 0.25], ["O", "8f", 0, 0.0352, 0.1413], ["O", "8f", 0, 0.2342, 0.3621], ["O", "16g", 0.2207, 0.1011, 0.9654]], "relaxed_in": "r²SCAN+U (U = 2.3 eV on Co and 1.4 eV on Ti)", "starting_structure": "a guess, made by putting other elements into another crystal's structure, and relaxing or resizing it with learned potentials"}, "ground_state": {"method": "r²SCAN+U", "program": "dft", "energy_above_hull_meV_per_atom": 0, "magnetic_order": "ferromagnetic", "kind_of_order_is_decided_in_this_method": false}, "notes_on_the_results": {"notes": ["The structure's stability wasn't tested in HSE06. In r²SCAN+U a vibration at Γ is imaginary, at 442i cm⁻¹.", "The remaining notes are on the crystal's structure and ground state.", "The magnetic order is undecided, since the lowest states are too close to rank with confidence.", "The gap depends on the order: in r²SCAN+U and on the same k-points, another state, with opposed spins and no net moment, has a gap that is 0.07 eV wider."]}, "run_times": {"this_property": ["HSE06 single point (34 atoms, 12 k-points, spin-polarised): 7.4 min on 16 vCPUs (Intel Xeon).", "HSE06 DFPT permittivity and Born charges with their ground state (34 atoms, 12 k-points, spin-polarised): 36 min on 32 vCPUs (Intel Xeon).", "Together these used 21 vCPU-hours."]}}